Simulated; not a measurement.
{"formula": "Ba3CrZr2O9", "space_group": "C2/m", "property": "electronic permittivity and Born charges", "method": {"name": "HSE06 perturbation theory, with the ions held, on the structure from r²SCAN+U (U = 1 eV on Cr), in its magnetic order", "program": "dft", "known_error": "In our tests of HSE06 on 15 magnetic insulators, beside four in which it gave no value or didn't finish, the electronic permittivity was typically 6% from the measured one, and no crystal's mean error was much over 10%, except in two compounds of Eu, whose values were 20 and 51% too high."}, "notes": ["The indices and the reflectance, at normal incidence, hold well below the gap and above the vibrations, and the polarisability is by Clausius and Mossotti's relation. A single permittivity is a mean over directions, and the single index and the reflectance follow from the mean electronic permittivity. The principal indices are listed lowest first, and the birefringence is their spread.", "Tensors have x along a and y in the plane of a and b, and a Born tensor is that of the atom at its site's listed position, with a row for each direction of the field. An element's sites are numbered in the structure's order.", "The structure's stability wasn't tested in HSE06.", "The remaining notes are on the crystal's structure and ground state.", "r²SCAN+U can choose the wrong magnetic order, or give one to a crystal that really has none.", "With a U, an order of the d orbitals can distort a crystal far more than it really does."], "caution": "Some of these results are doubtful; see the notes after them.", "structure": {"cell": {"a": 10.088, "b": 5.779, "c": 7.115, "beta": 90.6}, "sites": [["Ba", "2a", 0, 0, 0], ["Ba", "4i", 0.3329, 0, 0.6635], ["Cr", "2c", 0, 0, 0.5], ["Zr", "4i", 0.3328, 0, 0.1752], ["O", "2b", 0, 0.5, 0], ["O", "4e", 0.25, 0.25, 0], ["O", "4i", 0.1642, 0, 0.3407], ["O", "8j", 0.0775, 0.2366, 0.6567]], "relaxed_in": "r²SCAN+U (U = 1 eV on Cr)", "starting_structure": "a calculated one from the Alexandria database"}, "values": {"electronic_permittivity": 4.87, "refractive_index": 2.21, "principal_refractive_indices": [2.153, 2.227, 2.237], "birefringence": 0.084, "reflectance_below_the_gap": 0.141, "electronic_polarisability_Å3_per_formula_unit": 27.9, "electronic_permittivity_tensor": [[4.75, 0, 0.16], [0, 5.0, 0], [0.16, 0, 4.85]], "born_charges_e": [{"site": "Ba1", "mean": 2.75, "tensor": [[2.64, 0, 0.15], [0, 2.58, 0], [-0.05, 0, 3.03]]}, {"site": "Ba2", "mean": 2.71, "tensor": [[2.75, 0, -0.04], [0, 2.83, 0], [0.06, 0, 2.57]]}, {"site": "Cr", "mean": 5.68, "tensor": [[5.13, 0, 0.82], [0, 6.53, 0], [0.81, 0, 5.4]]}, {"site": "Zr", "mean": 6.42, "tensor": [[6.25, 0, 0.16], [0, 6.44, 0], [0.17, 0, 6.56]]}, {"site": "O1", "mean": -3.02, "tensor": [[-3.75, 0, 1.24], [0, -2.13, 0], [1.37, 0, -3.18]]}, {"site": "O2", "mean": -3.03, "tensor": [[-2.48, 0.75, -0.77], [0.71, -3.37, 1.13], [-0.79, 1.26, -3.25]]}, {"site": "O3", "mean": -2.75, "tensor": [[-3.73, 0, 1.27], [0, -1.86, 0], [1.19, 0, -2.65]]}, {"site": "O4", "mean": -3.03, "tensor": [[-2.4, -0.94, -0.86], [-0.96, -3.76, -1.32], [-0.85, -1.26, -2.93]]}]}, "ground_state": {"method": "r²SCAN+U", "program": "dft", "energy_above_hull_meV_per_atom": 34, "magnetic_order": "antiferromagnetic"}, "notes_on_the_results": {"notes": ["Where the gap without exact exchange is narrow or closed, as it is here, HSE06's electronic permittivity can be far off.", "The remaining notes are on the crystal's structure and ground state.", "The crystal's relaxation began in space group P-3m1 with 15 atoms in the primitive cell, and didn't keep that symmetry.", "In our tests on oxides of tetravalent or pentavalent Cr, so narrow a gap in r²SCAN with a U was typically a quarter of HSE06's. So it may be several times too narrow, though the only one that we could set against measurement was too wide."]}, "run_times": {"this_property": ["HSE06 single point (30 atoms, 24 k-points, spin-polarised): 25 min on 16 vCPUs (Intel Xeon).", "HSE06 DFPT permittivity and Born charges with their ground state (30 atoms, 24 k-points, spin-polarised): 1.9 h on 32 vCPUs (Intel Xeon).", "Together these used 69 vCPU-hours."]}}